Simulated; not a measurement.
{"formula": "Rb2LiPS4", "space_group": "Fddd", "property": "band gap", "method": {"name": "HSE06, without phonons or spin–orbit coupling, but for the values that name the coupling", "program": "dft", "known_error": "In our tests on 150 semiconductors to which it gave 1 to 4 eV, HSE06 missed the measured gap by 0.3 eV on average, and was up to about 1 eV too narrow in ionic ones."}, "notes": ["HSE06's band edges were sought on its k-mesh, at points where the ground state's bands lie at or near their edges, and where its own levels pointed to a narrower gap. So a place that symmetry doesn't fix is usually taken from those bands, and is only rough.", "Coordinates of k are in the reciprocal axes of the conventional cell."], "caution": "The crystal's structure or ground state is in some doubt; see the notes after the results.", "values": {"band_gap_eV": 3.84, "gap_type": "indirect", "valence_top_at": "Γ", "conduction_bottom_at": "near k = (0.51, 0.02, 0)", "least_direct_gap_eV": 3.89, "least_direct_gap_at": "near k = (0.51, 0.02, 0)", "band_gap_with_spin_orbit_eV": 3.84}, "structure": {"origin_choice": 2, "cell": {"a": 5.706, "b": 12.858, "c": 23.425}, "sites": [["Rb", "16g", 0.125, 0.125, 0.3026], ["Li", "8a", 0.125, 0.125, 0.125], ["P", "8b", 0.125, 0.125, 0.625], ["S", "32h", 0.0826, 0.2823, 0.8248]], "relaxed_in": "r²SCAN+rVV10", "starting_structure": "a calculated one from the Alexandria database"}, "ground_state": {"method": "r²SCAN+rVV10", "program": "dft", "energy_above_hull_meV_per_atom": 47, "band_gap_eV": 3.06, "magnetic_order": "none"}, "notes_on_the_results": {"notes": ["Spin–orbit coupling doesn't change the gap in r²SCAN on this structure, and so is taken not to change HSE06's.", "The remaining notes are on the crystal's structure and ground state.", "The crystal lies 47 meV per atom above another structure of this formula, one from our own calculations in space group C2/c."]}, "run_times": {"this_property": ["HSE06 single point with band energies (16 atoms, 15 k-points, bands at 7 k-points): 29 s on 16 vCPUs (Intel Xeon).", "r²SCAN single point, 2 runs (16 atoms): 11 s (20 k-points) and 27 s (120 k-points) on 4 vCPUs (Intel Xeon).", "r²SCAN single point with band energies, 2 runs (16 atoms, 20 k-points): 7 s (bands at 30 k-points) and 10 s (bands at 42 k-points) on 16 vCPUs (Intel Xeon).", "r²SCAN single point with band energies (16 atoms, 20 k-points, bands at 21 k-points): 14 s on 4 vCPUs (Intel Xeon).", "r²SCAN+SOC single point with band energies (16 atoms, 20 k-points, with a search for the band edges over many further k-points): 18 s on 16 vCPUs (Intel Xeon).", "Together these used 21 vCPU-minutes.", "Of these, the runs added for a study of the band edges with spin–orbit coupling (methods run: r²SCAN, r²SCAN+SOC) used 13 vCPU-minutes.", "A calculation may also rest on runs that weren't added for it."]}}